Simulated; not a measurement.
{"material": "amorphous SiO₂/largely crystalline HfO₂ with an oxide layer of 75% Sr and 25% In", "family": "dipole layers between amorphous silica and largely crystalline hafnia", "design": {"dopant": "Sr", "codopant": "In", "share": 25}, "added_cations_1e14_per_cm2": {"In": 1.81, "Sr": 5.44}, "method": "Learned potentials made this structure. NEP89 quenched the two films, and PET-MAD relaxed them, and then, with every mass set to 25 u, melted the middle of the stack at 5000 K, held it at 3200 K for 4.5 ps, cooled it to 1400 K in 9 ps and then to 100 K, and relaxed it. r²SCAN at 500 eV (PAW, Γ point, dipole correction) then relaxed it for up to 12 steps, towards 0.12 eV/Å. Atoms tagged 0 stayed where the potentials put them, and those tagged 2 moved as one body. The undoped stacks' and crystalline oxides' values were calculated beforehand in the DFT code, with the same PAW files. A threshold shift is the vacuum step of a blank, which is the same stack with a layer of HfO₂, less this stack's.", "check_against_measurements": "This method missed its check: for six elements, differences between mean shifts were 0.32 V off, where 0.25 was allowed and predicting no change gives 0.44. That supports a large change's direction, and not its size. The other quantities are unchecked. No measured shift was compared for In. Measured with Sr alone, in other stacks: the most negative of five caps of unknown dose (Kirsch et al., Applied Physics Letters, 2008), whose shifts were 0.25 to 0.6 V in size (Sivasubramani et al., VLSI Symposium 2007).", "limits": "There is no silicon channel, gate metal or fixed charge, and the layer was put at the interface by hand. The potentials have no explicit long-range electrostatics. PET-MAD's energies favour large dipoles more than r²SCAN's do, so it probably exaggerates differences between layers. The slab's free faces can set its gap. The melt's height is fixed by an assumed volume for each oxide, which the added thickness mostly repeats.", "note": "This is one small glass. Its step scatters from glass to glass by 0.6 to 1.2 V, depending on the layer, so only the mean of many is a prediction. A state's shares are as the DFT code divides it among the atoms, and another division would give other shares.", "zero_of_the_shifts": "The blank only adds HfO₂ to HfO₂, which should shift nothing, yet its vacuum step lies 0.26 ± 0.05 V from that of the stack with no layer, for an unknown cause. So the zero of these shifts is unsure by about that much, and those from the blank were mostly more negative than the measured ones.", "threshold_shift_of_all_cells_V": {"mean": -1.067, "standard_error": 0.08, "cells": 127, "mean_from_the_stack_with_no_layer": -0.805}, "r2SCAN": {"vacuum_step_hafnia_less_silica_eV": -0.47, "slab_gap_eV": 3.374, "highest_filled_state_shares": {"O": 0.93, "Si": 0.0, "Hf": 0.02, "Sr": 0.03, "In": 0.01}, "lowest_empty_state_shares": {"O": 0.55, "Si": 0.03, "Hf": 0.03, "Sr": 0.04, "In": 0.34}, "threshold_shift_V": -0.557, "largest_force_left_eV_per_angstrom": 0.641, "dopants": {"In": {"effective_coordination_number": 4.47, "oxygen_bond_angstrom": 2.127, "share_of_its_oxygens_on_Si": 0.33, "share_of_its_oxygens_on_Hf": 0.56}, "Sr": {"effective_coordination_number": 5.37, "oxygen_bond_angstrom": 2.501, "share_of_its_oxygens_on_Si": 0.4, "share_of_its_oxygens_on_Hf": 0.6}}, "Si_O_Si_bridges": 45, "oxygens_on_one_Si": 6, "O_O_bonds": 0}, "structure_from_the_learned_potentials": {"cell_angstrom": [10.5, 10.5, 29.0], "elements": "O Si O Si O O O O O O Si O Si O O O O Si O Si O O O Si O O Si O O O O Si Si Si O O Si O Si O O O O O O O Si Si Si O Si O Si Si O Si O O O O Si O Si Si O O O O O O Si O O Hf O O O O O O O Hf O O Hf O O Hf Hf Hf Hf O O O O O Hf O O O O O Hf O Hf Hf Hf O Hf O Hf Hf O O O Hf O Hf Hf O O O O Hf O O O O O O Hf O O Hf O O Hf O O Hf Hf O O O Sr O O In O Sr Sr O O Sr O Sr O In O O Sr", "tags": "10001100010110110101101110011001111100011100111000100111100001000000010011211212221112221112221121211221212112211211211221221222211222112112221111111111111111111", "positions_angstrom": [[1.312, 2.568, 10.59], [8.499, 0.38, 6.561], [6.005, 5.307, 8.153], [9.253, 5.872, 7.096], [5.715, 0.771, 14.171], [6.895, 3.668, 10.091], [2.183, 1.842, 8.342], [8.112, 10.235, 8.004], [0.698, 2.908, 6.421], [6.146, 9.128, 9.582], [9.8, 2.844, 7.268], [8.676, 4.81, 13.176], [0.96, 1.563, 9.398], [5.594, 0.103, 7.535], [3.051, 3.233, 12.315], [6.985, 1.852, 12.21], [1.512, 9.627, 8.01], [6.535, 8.476, 11.01], [10.091, 1.973, 8.605], [9.248, 7.028, 10.025], [4.356, 3.86, 9.912], [7.318, 10.379, 5.549], [7.065, 1.114, 9.765], [3.884, 4.285, 11.386], [6.478, 9.661, 12.131], [7.854, 5.862, 6.264], [1.434, 7.113, 6.247], [0.24, 10.002, 14.714], [2.489, 8.569, 10.018], [1.994, 0.681, 5.981], [9.397, 4.352, 7.635], [1.1, 9.169, 10.713], [1.391, 10.355, 13.63], [1.468, 2.763, 12.168], [1.299, 9.373, 12.307], [5.355, 7.46, 11.457], [5.011, 2.874, 6.346], [5.503, 6.865, 6.046], [4.252, 7.87, 6.054], [7.922, 7.671, 10.767], [3.943, 6.868, 13.652], [9.006, 2.963, 11.142], [9.069, 6.907, 8.36], [4.816, 9.271, 5.338], [10.433, 8.095, 10.37], [3.191, 5.775, 11.302], [7.538, 2.328, 10.758], [2.5, 8.381, 8.402], [2.096, 2.129, 6.737], [8.59, 2.023, 6.539], [4.41, 6.407, 12.226], [5.71, 4.23, 5.765], [5.738, 3.947, 9.03], [9.497, 4.383, 11.864], [0.492, 4.013, 12.5], [6.876, 0.475, 13.11], [9.548, 5.582, 10.727], [1.685, 7.072, 7.866], [0.053, 6.23, 6.128], [9.991, 10.393, 6.255], [1.025, 9.971, 6.48], [5.149, 4.873, 12.311], [6.66, 10.376, 8.716], [6.28, 5.552, 6.552], [3.852, 8.416, 7.52], [5.303, 1.534, 5.464], [3.381, 3.003, 6.312], [5.571, 2.79, 7.891], [1.128, 8.597, 5.652], [1.199, 1.477, 13.129], [5.718, 0.02, 5.912], [2.946, 6.941, 5.561], [10.03, 2.812, 17.744], [4.879, 9.454, 18.302], [6.448, 9.267, 21.842], [8.299, 2.753, 19.578], [6.983, 7.488, 14.489], [6.446, 4.02, 21.844], [8.203, 0.221, 20.044], [8.199, 3.694, 23.654], [8.198, 8.946, 23.655], [4.696, 5.135, 22.137], [1.426, 7.599, 18.995], [1.199, 0.17, 19.926], [10.04, 1.564, 19.49], [9.947, 9.268, 21.839], [1.205, 1.252, 23.602], [8.197, 10.383, 22.129], [8.387, 4.076, 17.764], [2.946, 1.391, 19.414], [1.238, 3.955, 17.93], [9.95, 1.294, 21.648], [4.699, 1.252, 23.601], [2.944, 4.021, 21.844], [4.566, 4.053, 15.84], [9.753, 0.362, 17.826], [4.699, 10.382, 22.13], [4.702, 0.13, 20.034], [1.195, 3.692, 23.662], [4.98, 8.442, 16.517], [10.394, 7.064, 14.776], [6.448, 6.545, 21.652], [2.947, 7.798, 23.234], [8.106, 5.653, 19.77], [2.947, 2.545, 23.229], [6.805, 7.399, 16.458], [9.948, 2.548, 23.23], [2.893, 5.361, 17.862], [8.226, 9.646, 18.319], [1.193, 8.945, 23.656], [1.197, 5.133, 22.137], [10.136, 6.571, 19.513], [5.754, 5.887, 17.705], [2.95, 1.298, 21.642], [8.174, 8.972, 16.388], [2.914, 6.494, 19.558], [4.693, 3.692, 23.658], [6.231, 6.545, 19.539], [4.641, 4.071, 17.866], [9.95, 4.017, 21.843], [8.19, 1.255, 23.599], [1.252, 5.269, 20.048], [1.204, 6.505, 23.606], [1.196, 10.384, 22.129], [8.028, 5.811, 16.527], [2.952, 6.548, 21.65], [2.946, 9.273, 21.847], [9.947, 6.544, 21.652], [8.199, 6.504, 23.608], [6.756, 8.212, 18.533], [6.488, 1.755, 19.511], [6.446, 1.295, 21.643], [4.699, 8.942, 23.655], [6.448, 7.796, 23.234], [4.428, 7.848, 19.466], [9.465, 8.268, 18.888], [9.948, 7.8, 23.231], [4.645, 2.63, 19.49], [4.69, 5.257, 19.992], [6.445, 2.547, 23.227], [8.199, 5.134, 22.134], [4.698, 6.502, 23.612], [1.279, 2.658, 19.569], [6.433, 0.34, 18.03], [3.732, 1.773, 15.402], [2.931, 2.706, 17.626], [1.028, 4.213, 15.858], [9.012, 8.569, 14.471], [3.226, 0.015, 17.845], [2.743, 5.787, 15.4], [1.074, 9.365, 17.554], [6.514, 3.223, 17.896], [8.448, 3.502, 15.768], [4.829, 8.999, 14.172], [10.143, 5.336, 17.973], [6.59, 4.512, 14.432], [2.805, 10.291, 14.353], [9.724, 5.163, 15.136], [8.27, 10.5, 13.775], [0.735, 0.149, 10.149], [9.384, 1.368, 15.593]]}, "structure_after_r2SCAN": {"cell_angstrom": [10.5, 10.5, 29.0], "elements": "O Si O Si O O O O O O Si O Si O O O O Si O Si O O O Si O O Si O O O O Si Si Si O O Si O Si O O O O O O O Si Si Si O Si O Si Si O Si O O O O Si O Si Si O O O O O O Si O O Hf O O O O O O O Hf O O Hf O O Hf Hf Hf Hf O O O O O Hf O O O O O Hf O Hf Hf Hf O Hf O Hf Hf O O O Hf O Hf Hf O O O O Hf O O O O O O Hf O O Hf O O Hf O O Hf Hf O O O Sr O O In O Sr Sr O O Sr O Sr O In O O Sr", "tags": "10001100010110110101101110011001111100011100111000100111100001000000010011211212221112221112221121211221212112211211211221221222211222112112221111111111111111111", "positions_angstrom": [[1.295, 2.658, 10.52], [8.499, 0.38, 6.561], [6.005, 5.307, 8.153], [9.253, 5.872, 7.096], [5.943, 0.597, 14.156], [6.898, 3.69, 10.089], [2.183, 1.842, 8.342], [8.112, 10.235, 8.004], [0.698, 2.908, 6.421], [6.168, 9.097, 9.522], [9.8, 2.844, 7.268], [8.622, 4.855, 13.089], [0.96, 1.584, 9.39], [5.594, 0.103, 7.535], [2.985, 3.315, 12.266], [6.973, 1.854, 12.172], [1.512, 9.627, 8.01], [6.511, 8.428, 10.952], [10.091, 1.973, 8.605], [9.243, 7.035, 10.014], [4.357, 3.784, 9.881], [7.318, 10.379, 5.549], [7.059, 1.128, 9.742], [3.794, 4.328, 11.276], [6.574, 9.637, 12.032], [7.854, 5.862, 6.264], [1.434, 7.113, 6.247], [0.406, 10.099, 14.72], [2.46, 8.569, 10.018], [1.994, 0.681, 5.981], [9.397, 4.352, 7.635], [1.081, 9.194, 10.715], [1.452, 10.5, 13.543], [1.417, 2.836, 12.099], [1.312, 9.418, 12.296], [5.195, 7.552, 11.32], [5.011, 2.874, 6.346], [5.503, 6.865, 6.046], [4.252, 7.87, 6.054], [7.86, 7.559, 10.734], [3.433, 7.052, 13.303], [9.011, 2.98, 11.112], [9.069, 6.907, 8.36], [4.816, 9.271, 5.338], [10.375, 8.154, 10.381], [3.082, 5.777, 10.983], [7.544, 2.341, 10.735], [2.5, 8.381, 8.402], [2.096, 2.129, 6.737], [8.59, 2.023, 6.539], [4.164, 6.522, 12.016], [5.71, 4.23, 5.765], [5.738, 3.947, 9.03], [9.476, 4.422, 11.817], [0.474, 4.096, 12.451], [7.022, 0.427, 13.011], [9.6, 5.583, 10.654], [1.685, 7.072, 7.866], [0.053, 6.23, 6.128], [9.991, 10.393, 6.255], [1.025, 9.971, 6.48], [4.962, 5.027, 12.238], [6.66, 10.376, 8.716], [6.28, 5.552, 6.552], [3.852, 8.416, 7.52], [5.303, 1.534, 5.464], [3.381, 3.003, 6.312], [5.571, 2.79, 7.891], [1.128, 8.597, 5.652], [1.032, 1.551, 12.998], [5.718, 0.02, 5.912], [2.946, 6.941, 5.561], [9.848, 2.965, 17.599], [4.701, 9.487, 17.991], [6.23, 9.28, 21.463], [8.059, 2.767, 19.3], [6.475, 7.25, 14.14], [6.227, 4.033, 21.464], [7.987, 0.204, 19.625], [7.98, 3.707, 23.275], [7.979, 8.958, 23.276], [4.477, 5.147, 21.758], [1.202, 7.738, 18.825], [0.966, 0.196, 19.55], [9.826, 1.58, 19.161], [9.728, 9.281, 21.459], [0.986, 1.265, 23.222], [7.978, 10.396, 21.749], [8.141, 4.121, 17.56], [2.725, 1.45, 19.096], [1.048, 4.078, 17.792], [9.731, 1.306, 21.268], [4.48, 1.265, 23.222], [2.726, 4.034, 21.465], [4.434, 3.982, 15.587], [9.562, 0.488, 17.384], [4.48, 10.395, 21.75], [4.521, 0.182, 19.682], [0.976, 3.705, 23.282], [4.761, 8.587, 16.184], [10.305, 7.167, 14.601], [6.229, 6.557, 21.273], [2.728, 7.811, 22.854], [7.898, 5.706, 19.366], [2.728, 2.558, 22.85], [6.52, 7.424, 16.044], [9.729, 2.56, 22.85], [2.675, 5.498, 17.474], [8.007, 9.792, 17.79], [0.974, 8.958, 23.276], [0.978, 5.145, 21.757], [9.904, 6.716, 19.118], [5.499, 5.982, 17.359], [2.731, 1.311, 21.262], [7.849, 9.0, 15.894], [2.704, 6.588, 19.207], [4.474, 3.705, 23.278], [6.027, 6.645, 19.164], [4.412, 4.165, 17.635], [9.732, 4.03, 21.463], [7.971, 1.268, 23.22], [1.03, 5.299, 19.626], [0.985, 6.517, 23.226], [0.977, 10.397, 21.749], [7.794, 5.85, 16.243], [2.733, 6.561, 21.27], [2.727, 9.285, 21.468], [9.728, 6.557, 21.272], [7.98, 6.517, 23.228], [6.559, 8.342, 18.225], [6.253, 1.782, 19.18], [6.227, 1.307, 21.264], [4.48, 8.954, 23.276], [6.229, 7.809, 22.854], [4.227, 7.906, 19.152], [9.256, 8.338, 18.272], [9.729, 7.813, 22.852], [4.412, 2.682, 19.212], [4.469, 5.319, 19.615], [6.226, 2.56, 22.848], [7.98, 5.147, 21.755], [4.479, 6.514, 23.232], [1.074, 2.689, 19.346], [6.167, 0.456, 17.602], [4.222, 1.482, 15.636], [2.695, 2.831, 17.395], [0.735, 4.158, 15.63], [9.179, 8.791, 14.289], [3.044, 0.113, 17.516], [2.606, 5.438, 14.923], [0.898, 9.417, 17.229], [6.261, 3.312, 17.662], [8.2, 3.468, 15.637], [4.673, 9.026, 13.802], [9.958, 5.496, 17.57], [6.479, 4.55, 14.229], [2.928, 10.636, 14.096], [9.54, 5.333, 15.1], [8.534, 10.564, 13.43], [0.758, 0.181, 10.147], [9.939, 1.941, 15.295]]}, "run_times": ["melt and quench of 2 cells with the learned potential PET-MAD, 64 runs (161 atoms): 3,834 to 8,552 s each on 4 vCPUs (AMD EPYC).", "r²SCAN relaxation, 128 runs (161 atoms): 103 to 1,333 s each on 16 vCPUs (AMD EPYC, Intel Xeon).", "HSE06 single point, 4 runs (161 atoms): 414 to 574 s each on 16 vCPUs (AMD EPYC)."]}